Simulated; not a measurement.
{"formula": "C18H16O4", "space_group": "P2_1", "property": "Bader charges", "method": {"name": "r²SCAN+rVV10, with Bader's analysis of the density", "program": "our DFT code", "known_error": "In our tests on over 100 crystals, our DFT code's and VASP's mean charges of an element differed by 0.01 e in the median, and by about 0.3 e at most, in perchlorates, where our DFT code's match a calculation with all the electrons."}, "notes": ["Sites are numbered by element in the order of the structure's list, and are given only where an element's atoms differ by 0.05 e or more.", "A Bader charge is not an oxidation state: in a salt it's usually smaller, and in an alloy it also counts how the atoms share the space.", "Our own script averages the atoms' charges, and gives any maximum of the density on a bond between two like atoms of a non-metal or metalloid to those atoms.", "The remaining notes are on the crystal's structure and ground state.", "In a crystal of molecules, the gap in r²SCAN+rVV10 was typically 35 to 45% narrower than by G₀W₀ in our tests."], "caution": "The crystal's structure or ground state is in some doubt; see the notes after the results.", "values": {"mean_charges_e": {"C": 0.2, "H": 0.07, "O": -1.19}, "charges_of_unlike_sites_e": {"C1": 0.38, "C2": -0.03, "C3": -0.04, "C4": 1.67, "C5": -0.02, "C6": -0.03, "C7": -0.02, "C8": -0.04, "C9": -0.02, "C10": -0.05, "C11": -0.02, "C12": -0.06, "C13": 0.03, "C14": -0.04, "C15": 0.41, "C16": -0.06, "C17": -0.04, "C18": 1.67, "H1": 0.08, "H2": 0.09, "H3": 0.06, "H4": 0.07, "H5": 0.06, "H6": 0.05, "H7": 0.07, "H8": 0.1, "H9": 0.07, "H10": 0.04, "H11": 0.06, "H12": 0.08, "H13": 0.08, "H14": 0.05, "H15": 0.06, "H16": 0.04, "O1": -1.23, "O2": -1.15, "O3": -1.23, "O4": -1.15}, "mean_basin_volumes_Å3": {"C": 9.7, "H": 6.4, "O": 15.9}}, "structure": {"cell": {"a": 8.22, "b": 6.021, "c": 14.049, "beta": 89.22}, "sites": [["C", "2a", -0.0203, 0, 0.0963], ["C", "2a", 0.1311, 0.9483, 0.4568], ["C", "2a", 0.1607, 0.9488, 0.553], ["C", "2a", 0.1192, 0.3179, 0.1508], ["C", "2a", 0.1739, 0.7296, 0.2969], ["C", "2a", 0.1874, 0.7696, 0.4017], ["C", "2a", 0.2452, 0.7724, 0.5973], ["C", "2a", 0.2752, 0.773, 0.696], ["C", "2a", 0.2699, 0.5925, 0.4426], ["C", "2a", 0.2594, 0.5111, 0.2837], ["C", "2a", 0.3008, 0.5874, 0.5415], ["C", "2a", 0.3541, 0.5981, 0.7382], ["C", "2a", 0.2816, 0.393, 0.1906], ["C", "2a", 0.3135, 0.4353, 0.3682], ["C", "2a", 0.3676, 0.128, 0.942], ["C", "2a", 0.4072, 0.4152, 0.6835], ["C", "2a", 0.3822, 0.4112, 0.5868], ["C", "2a", 0.3714, 0.5374, 0.1175], ["H", "2a", -0.0697, 0.0876, 0.0354], ["H", "2a", 0.0148, 0.8311, 0.0784], ["H", "2a", 0.1085, 0.5016, 0.8452], ["H", "2a", 0.0475, 0.7215, 0.2729], ["H", "2a", 0.0659, 0.0852, 0.4246], ["H", "2a", 0.1198, 0.0868, 0.5967], ["H", "2a", 0.2341, 0.9129, 0.7385], ["H", "2a", 0.2441, 0.0744, 0.9278], ["H", "2a", 0.2304, 0.8621, 0.2542], ["H", "2a", 0.3758, 0.603, 0.8142], ["H", "2a", 0.4, 0.0871, 1.0148], ["H", "2a", 0.3796, 0.2816, 0.3784], ["H", "2a", 0.3565, 0.2466, 0.2029], ["H", "2a", 0.4674, 0.276, 0.7171], ["H", "2a", 0.4236, 0.2705, 0.545], ["H", "2a", 0.3828, 0.3057, 0.9293], ["O", "2a", -0.0004, 0.4326, 0.1427], ["O", "2a", 0.1282, 0.1038, 0.1274], ["O", "2a", 0.3089, 0.665, 0.0626], ["O", "2a", 0.4687, 0.0035, 0.8764]], "relaxed_in": "r²SCAN+rVV10", "starting_structure": "a measured one from the Crystallography Open Database"}, "ground_state": {"method": "r²SCAN+rVV10", "program": "our DFT code", "energy_above_hull_meV_per_atom": 195, "magnetic_order": "none"}, "notes_on_the_results": {"notes": ["The remaining notes are on the crystal's structure and ground state.", "The crystal's relaxation moved far from the starting structure.", "Its volume ends 7% smaller and its cell's c ends 6% shorter than in the measured structure from which it began. The calculation leaves out thermal and zero-point expansion."]}, "run_times": {"this_property": ["Our DFT code, r²SCAN+rVV10 single point with Bader charges (76 atoms, 60 k-points): 75 s on 16 vCPUs (Intel Xeon)."]}}